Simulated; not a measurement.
{"formula": "Ba4Fe3S6F4", "space_group": "Pnma", "property": "a calculation that gave no result", "of": {"calculation": "the spins' linear response", "settings": {"transition": "Néel", "functional": "r2SCAN"}}, "method": {"name": "the spins' linear response, for the crystal as relaxed in r²SCAN", "program": "dft"}, "notes": ["The remaining notes are on the crystal's structure and ground state.", "r²SCAN can choose the wrong magnetic order, or give one to a crystal that really has none."], "caution": "The crystal's structure or ground state is in some doubt; see the notes after the results.", "structure": {"cell": {"a": 12.307, "b": 19.195, "c": 6.117}, "sites": [["Ba", "8d", 0.0017, 0.0796, 0.2485], ["Ba", "8d", 0.2487, 0.0781, 0.7421], ["Fe", "4c", 0.0594, 0.25, 0.8942], ["Fe", "4c", 0.2039, 0.25, 0.3659], ["Fe", "4c", 0.4082, 0.25, 0.9116], ["S", "4c", 0.0204, 0.25, 0.2604], ["S", "4c", 0.2362, 0.25, 0.7465], ["S", "8d", 0.0109, 0.651, 0.2547], ["S", "8d", 0.2393, 0.648, 0.7388], ["F", "8d", 0.1236, -0.0009, 0.4959], ["F", "8d", 0.1237, 0.0009, 0.9953]], "relaxed_in": "r²SCAN", "starting_structure": "a measured one from the Crystallography Open Database"}, "ground_state": {"method": "r²SCAN", "program": "dft", "energy_above_hull_meV_per_atom": 1, "magnetic_order": "antiferromagnetic"}, "notes_on_the_results": {"notes": ["The calculation in r²SCAN gave no ordering temperature. Its cell's response is too large for what a run is given here, even on a coarser k-mesh, so there are no values.", "The remaining notes are on the crystal's structure and ground state.", "The crystal's relaxation moved far from the starting structure.", "An atom of Fe has a shortest bond of 2.35 Å, against 2.51 in the starting structure.", "Without a U, the gap in r²SCAN of a compound with moments on an open d shell can be several times too narrow."]}, "run_times": {"this_calculation": ["r²SCAN single point (136 atoms, 9 k-points, spin-polarised, light settings): 32 s on 16 vCPUs (AMD EPYC).", "r²SCAN single point with exchange couplings, out of memory (136 atoms, 15 k-points, spin-polarised): 32 s on 16 vCPUs (Intel Xeon).", "r²SCAN single point with exchange couplings, out of memory, 2 runs (136 atoms, spin-polarised): 4 s (6 k-points) and 6 s (9 k-points) on 32 vCPUs.", "Together these used 22 vCPU-minutes."]}}